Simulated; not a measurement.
{"formula": "LaTi4S8", "space_group": "R-3m", "property": "phonon-limited electrical resistivity", "method": {"name": "An attempt at harmonic phonons and their coupling to the electrons by linear response in r²SCAN, without spin–orbit coupling, and then at the Boltzmann equation, whose result our own script scales to the converged plasma energy", "program": "dft", "known_error": "In our tests it gave 0.35 to 1.6 times the measured resistivities of 37 compounds, and typically 0.85 times."}, "notes": ["The DFT code relaxed the crystal again in r²SCAN, where its volume is the same. Linear response gave its harmonic phonons and their coupling to the electrons, on a mesh that stands for a supercell 12 Å wide. The electrons' smearing of 0.4 eV, with which the phonons were calculated, can hide a weak charge-density wave. For the sums over the Fermi surface, the phonons and their coupling were interpolated onto a much denser mesh."], "caution": "Some of these results are doubtful; see the notes after them.", "values": {"resistivity_300K_microohm_cm": null}, "structure": {"cell": {"a": 6.908, "c": 20.499}, "sites": [["La", "3a", 0, 0, 0], ["Ti", "3b", 0, 0, 0.5], ["Ti", "9d", 0.5, 0, 0.5], ["S", "6c", 0, 0, 0.2346], ["S", "18h", 0.1635, 0.8365, 0.5702]], "relaxed_in": "r²SCAN", "starting_structure": "a calculated one from the Alexandria database"}, "ground_state": {"method": "r²SCAN", "program": "dft", "energy_above_hull_meV_per_atom": 13, "magnetic_order": "ferromagnetic", "kind_of_order_is_decided_in_this_method": false}, "notes_on_the_results": {"notes": ["No value is given. The ground state has moments, which a run in PBEsol didn't keep, and this calculation is of the crystal without them.", "The run's numbers follow all the same. They may be far off.", "By the Boltzmann equation, phonons give a perfect crystal 116 μΩ cm at 300 K, as the inverse of its mean conductivity. It is 80.7 in the plane of a and b, and 904 along c.", "Carriers, in r²SCAN: a plasma energy of 2.79 eV, 0.48 states per eV per atom at the Fermi level, and a root mean square speed of 0.37 × 10⁶ m/s. The plasma energy is a root mean square over directions. It is 3.37 in the plane of a and b, and 0.826 along c. The density of states is averaged over much less than 0.1 eV, and a mean over that range differs from it.", "Scattering: λ = 0.50, and λ_tr = 0.83 with each collision counted by how much it turns the current. Half of λ_tr comes from phonons under 14.1 meV. The lifetime, by Drude's formula, is 5.41 fs.", "In μΩ cm, the resistivity is 1207 λ_tr over the square of the plasma energy in eV, times 0.95 for how fully 300 K excites the phonons, and times 0.94 for the rest: the current favours the states that scatter least, and the bands change within kT of the Fermi level. With only the temperature and the phonons' excitation changed, as in Ziman's formula, it rises by 0.363% per K at 300 K, and falls to 19.1 μΩ cm at 77 K, where that formula errs high. Half of the resistivity at 77 K comes from phonons under 12.3 meV.", "The mean free path, weighted by the current, is 2.20 nm. That is so short that a real crystal's resistivity would begin to saturate, below this value. A square wire 8 nm wide along a, the best of three directions at right angles, would have 95.3 μΩ cm, if its walls scatter every electron diffusely. Wires in other directions may differ: in our two tests on cubic metals, they gave up to 7% more in NiAl, and about twice as much in ReO₃.", "By Drude's formula, the resistivity is scaled from the plasma energy on the Fermi surface's mesh to the converged one. The mean free path isn't scaled, and its change with the mesh isn't given. With an eighth of the points on the mesh for the Fermi surface, the resistivity comes out 10% lower, and changes by up to 10% along single directions, and the wire's differs by 8%. That is usually mostly the coarser mesh's own error, and no error bar. The full mesh's density of states is within 3% of the converged one. The phonons' own mesh wasn't refined. The phonons were calculated directly at none of the wavevectors that would double the primitive cell, so an instability there could be missed.", "The remaining notes are on the crystal's structure and ground state.", "The magnetic order is undecided, since the lowest states are too close to rank with confidence. DFT often gives a metal weak moments that the real one lacks, so this one's may not be real."]}, "run_times": {"this_property": ["r²SCAN single point, 2 runs (13 atoms): 6 s (50 k-points) and 19 s (7×7×7 k-mesh) on 4 vCPUs (Intel Xeon).", "r²SCAN relaxation (13 atoms, 196 k-points, 3 steps): 8 s on 16 vCPUs (Intel Xeon).", "r²SCAN DFPT electron–phonon coupling with its ground state, Boltzmann resistivity and Eliashberg equations (13 atoms, 243 k-points, 9-point q-mesh, 4,608-point fine k- and q-mesh): 6.0 h on 60 vCPUs (Intel Xeon).", "Together these used 361 vCPU-hours."]}}